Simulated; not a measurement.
{"formula": "CaAg4Si2", "space_group": "Cmmm", "property": "orbital make-up of the electronic states", "method": {"name": "r²SCAN, with Löwdin's projections of the states", "program": "our DFT code", "known_error": "In our tests on 61 crystals, our DFT code and VASP agreed within 0.05 eV on a centre and 1 point on a share nine times in ten, but another choice of orbitals often changes a share by 10 to 60% of itself, and typically moves a centre by 0.1 eV, or by 0.3 for an early metal's d and 0.7 for a metal's p."}, "notes": ["Our DFT code projects the states on free atoms' orbitals, made orthogonal by Löwdin's method, and our own script averages over energy, so counts and shares are approximate.", "A shell's centre is the mean energy of the middle 80% of its filled states, over all its element's atoms, and its marks are the means around their 10% and 90% points. Its count includes its share of the bonds, so a formally empty shell has one too.", "Energies are from the Fermi level, and states are counted down to −12 eV, or −17 for Si 3p. A shell may have gaps between its marks, so its centre is a mean and needn't be a level. Weight in a distant band can pull a mark far out, and the centre too.", "Densities of states are of both spins, and are converged to about 5%, except beside narrow peaks and in dips. Those at the Fermi level are averaged over about 0.1 eV, so beside a steep edge they take in its tail.", "The empty d shell of Ca is projected on for the shares, and not for the counts.", "The d shell of Ca is wide enough to take in part of the neighbours' states, so its weight at the Fermi level can be too high."], "caution": "Some of these results are doubtful; see the notes after them.", "values": {"filled_shells": {"Ag 4d": {"electrons_per_atom": 9.8, "centre_eV": -5.16, "lower_mark_eV": -6.3, "upper_mark_eV": -3.9}, "Si 3p": {"electrons_per_atom": 3.5, "centre_eV": -3.2, "lower_mark_eV": -6.8, "upper_mark_eV": -0.6}}, "states_at_the_fermi_level_per_eV_per_atom": 0.31, "mean_states_per_eV_per_atom_in_ranges_from_the_fermi_level": {"−1.5 to 0 eV": 0.37, "−0.3 to 0 eV": 0.34, "0 to 0.3 eV": 0.3, "0 to 1.5 eV": 0.25}, "shares_at_the_fermi_level_percent": {"Si 3p": 37, "Ca 3d": 13, "Ag 4d": 10, "the rest": 40}, "states_at_the_fermi_level_per_eV_per_atom_of_its_element": {"Ca 3d": 0.28, "Ag 4d": 0.056, "Si 3p": 0.4}}, "structure": {"cell": {"a": 4.275, "b": 14.21, "c": 4.277}, "sites": [["Ca", "2a", 0, 0, 0], ["Ag", "4i", 0, 0.3212, 0], ["Ag", "4j", 0, 0.1793, 0.5], ["Si", "4j", 0, 0.419, 0.5]], "relaxed_in": "r²SCAN", "starting_structure": "a calculated one from the Alexandria database"}, "ground_state": {"method": "r²SCAN", "program": "our DFT code", "energy_above_hull_meV_per_atom": 31, "magnetic_order": "none"}, "notes_on_the_results": {"notes": ["Within 1.5 eV of the Fermi level the density of states, per eV and atom and averaged over about 0.1 eV, is highest (0.40) at −0.90 eV. Within 1.5 eV of the Fermi level it is lowest (0.20) at +1.15 eV.", "The rest of the states lies in shells that aren't named, such as most elements' outer s, or in no orbital, as between the atoms. At the Fermi level it is so large that the named shells are a poor description. Most metals' empty p shells aren't projected on, so their neighbours' counts and shares take in part of that weight."]}, "run_times": {"this_property": ["Our DFT code, r²SCAN single point with density of states, 2 runs (7 atoms, 648 k-points, 3,840-point k-mesh for the density of states): 26 to 31 s each on 16 vCPUs (AMD EPYC).", "Of these, the runs added for the analysis of the shells (methods run: r²SCAN) used 6.9 vCPU-minutes.", "Of these, the runs added for the analysis of the Fermi level (methods run: r²SCAN) used 8.3 vCPU-minutes.", "A calculation may also rest on runs that weren't added for it."]}}